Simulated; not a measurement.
{"formula": "YBiO4", "space_group": "P2/c", "property": "point defect", "of": {"defect": "interstitial O"}, "method": {"name": "r²SCAN supercell at one k-point, searched from several starting structures in PBEsol, relaxed in VASP, given its energies by single points in our DFT code, corrected for its size, and set against HSE06's band edges", "program": "VASP 6.6.1 for the supercells' structures, with our DFT code for their energies, our DFT code for the band edges and the permittivity, and pydefect 0.10.1 for the correction", "known_error": "This sort of defect wasn't checked systematically, but donors' levels deeper than 0.1 eV were 0.4 eV from measured ones on average, and anion vacancies' 0.6 eV; formation energies were 0.5 eV off for Schottky and Frenkel pairs, nearly all in halides, and a like calculation of neutral oxygen vacancies was 0.8 eV off. All those tests but the oxygen vacancies' had VASP's energies for the supercells, and not our DFT code's. The cells weren't relaxed again in our DFT code, which would usually change the energies only slightly. A capture's relaxation and emission peak are more sensitive to that."}, "notes": ["Charges from +2 to −2 were calculated, in a supercell of 72 atoms whose images lie 9.6 Å apart. There, at one mean-value k-point, away from Γ, VASP relaxed 16 defect structures with PBEsol, and then, with r²SCAN, the best at each charge that the defect held. A relaxation stops, often at its first step in the second functional, once it is predicted to gain under 4 meV more in the first or 8 meV in the second, and that gain is counted. One that runs out of steps may have up to 50 meV left. The size correction (after Kumagai and Oba) uses a static permittivity of 18 to 32 by axis.", "Each charge's spin was chosen at a k-point that splits degenerate levels, and in PBEsol unless another came close there, so a higher one may be the true one. Only its likeliest places were calculated, so a lower one may have been missed. Only the nearest neighbours are listed, so longer bonds may be left out.", "The remaining notes are on the crystal's structure and ground state.", "The gap in r²SCAN is typically 20 to 30% too narrow, by our tests."], "values": {"host_band_gap_eV": 2.16, "stable_charges": [2, 0], "further_charges_may_be_stable": true, "transition_levels": [{"charges": "+2/0", "above_valence_band_eV": 1.28, "below_conduction_band_eV": 0.88}], "formation_energy_with_fermi_level_at_valence_band_top_eV": {"+2": -0.73, "+1": 0.63, "0": 1.82, "-1": 4.26, "-2": 6.76}, "formation_energy_with_fermi_level_in_mid_gap_eV": 1.43, "growth_for_these_energies": {"chemical_potentials_from_elements_at_0_K_eV": {"O": -0.13}, "in_equilibrium_with": ["solid Y₃BiO₇ (structure by analogy)", "solid Bi₄O₇ from the Materials Project"]}, "capture_of_a_carrier": {"charge_before": 0, "captures": "hole", "zero_phonon_line_eV": 1.19, "relaxation_energy_eV": null, "mean_phonon_energy_meV": null, "huang_rhys_factor": null, "classical_barrier_to_nonradiative_capture_eV": null, "emission_peak_if_radiative_eV": null, "emission_width_at_300_K_eV": null}}, "structure": {"cell": {"a": 5.251, "b": 5.509, "c": 5.469, "beta": 94.39}, "sites": [["Y", "2e", 0, 0.2341, 0.25], ["Bi", "2f", 0.5, 0.7147, 0.25], ["O", "4g", 0.2442, 0.0593, 0.5709], ["O", "4g", 0.2529, 0.4508, 0.9779]], "relaxed_in": "r²SCAN", "starting_structure": "a calculated one, made by putting other elements into a structure from the Materials Project or the Crystallography Open Database and relaxing it with the learned potential PET-OMat"}, "ground_state": {"method": "r²SCAN", "program": "our DFT code", "energy_above_hull_meV_per_atom": 0, "magnetic_order": "none"}, "notes_on_the_results": {"notes": ["Aligned by the mean electrostatic potential, HSE06's valence-band top lies 0.81 eV below r²SCAN's, and its conduction-band bottom 0.22 eV above r²SCAN's, whose gap is 1.12 eV with the supercell's settings. These values leave out spin–orbit coupling, which widens the ground state's gap by 0.03 eV. Unless it is said below, a deep level stays put while those edges move, so its depth changes by that edge's shift.", "The formation energies and levels are from single points in our DFT code with r²SCAN, at the same k-point, on the structures that VASP relaxed: the perfect cell's and the defect's at charges of +2, +1, 0, −1 and −2. The elements' energies are our DFT code's too, as the chemical potentials are. The structures, the spins, the orbitals that decide which states count and the relaxation that follows a capture are VASP's. So are r²SCAN's own gap and band edges above, and the energy by which the perfect crystal traps a carrier, which therefore compares only roughly with the energies here.", "The level (+2/0) takes more than one electron at once, but there the charge +1 lies 0.09 eV higher, so near that a negative U isn't shown. No negative state was found to be stable in the gap (though the crossing (0/−1) lies only 0.28 eV inside the conduction band).", "At a charge of 0, it has 1 O at 1.48 Å. At a charge of +2, it has 2 O at 1.44 to 1.50 Å.", "At a charge of −2 it or the atoms near it can rearrange, but the best such structure that was found misses being stable by 0.61 eV where it comes nearest: it has 2 Bi at 2.17 to 2.32 Å, 5 O at 2.43 to 2.58 Å and 2 Y at 2.48 Å.", "By these energies the crystal can't form from O₂ at 1000 K and 1 bar (−1.10 eV for O), so the growth that needs the least of that gas is taken, whether or not it is the best. From its element at 0 K, whatever else that would form, it costs 0.13 eV less.", "At a charge of 0 the defect can capture a hole from the valence-band top, which frees 1.19 eV. The energy that the atoms then give to phonons is uncertain, since before they move the captured carrier may lie partly in a band, so it isn't given, and nor is what follows from it. Any error in HSE06's gap passes into these energies. This capture is at the level (+1/0), 1.19 eV above the valence-band top and 0.97 eV below the conduction-band bottom. That isn't among the levels above, since the state at a charge of +1 misses being stable by 0.09 eV where it comes nearest. In that state, with one unpaired electron and 74% of the atoms' spin on two O, it has 1 O at 1.36 Å. The hole is taken from its band's edge, though by this method it first traps itself in this crystal, by 0.31 eV, which would lower the zero-phonon line by as much.", "With the Fermi level less than 0.37 eV above the valence-band top its energy is below zero, so it would form until it had pushed the Fermi level back."]}, "run_times": {"this_property": ["Our DFT code, r²SCAN single point, 7 runs: from 5 s (12 atoms, 60 k-points) to 42 s (73 atoms, 1 k-point, spin-polarised, charged cell) on 4 vCPUs (Intel Xeon), summing to 3.0 min.", "Our DFT code, HSE06 single point with band energies (12 atoms, 90 k-points, bands at 1 k-point): 70 s on 16 vCPUs (AMD EPYC).", "Our DFT code, r²SCAN single point with band energies (12 atoms, 126 k-points, bands at 4 k-points): 10 s on 4 vCPUs (AMD EPYC).", "Our DFT code, r²SCAN DFPT Γ-point phonons, permittivity and Born charges with their ground state (12 atoms, 150 k-points, further k-points of its own for the field's response): 2.1 min on 16 vCPUs (AMD EPYC).", "pydefect, finite-size charge corrections, 17 runs: 2 to 4 s each on 4 vCPUs, summing to 53 s.", "Its runs, timed or not, include those on the perfect crystal, and any on an element, but not those behind its hull of competing phases."]}}